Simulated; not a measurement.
{"formula": "Ac3O4I", "space_group": "P4/mmm", "property": "phonon spectrum", "method": {"name": "harmonic phonons by finite displacements in r²SCAN", "program": "The DFT code for the forces and phonopy 4.13 for the interpolation, with our own scripts for the force constants and sums", "known_error": "In our tests of r²SCAN on insulators without moments, the highest optical frequency at Γ, without any longitudinal shift, was typically 1.3% from the measured one (91 crystals) and the entropy at 298 K 1.2% (62), with nine in ten within about 6 and 4%, but one soft polar mode was 30% too low."}, "notes": ["The force constants are from frozen waves at 8 distinct wavevectors, on a superlattice that is at least 12 Å across.", "The LO–TO splitting is from Born charges and ε∞ found by perturbation theory with r²SCAN.", "The optical frequencies at Γ are without the shift of the longitudinal modes.", "The sums over the modes are given whether or not the crystal survives to each temperature, and leave out anharmonicity and thermal expansion.", "An instability between the calculated wavevectors could be missed, as could a weak one to a uniform strain.", "The Debye temperature is that of a Debye spectrum with the same mean frequency, and can lie far from the usual one, which rests on the sound waves.", "The dispersion's lines are in the reciprocal axes of the conventional cell, and run from Γ up to the wave that doubles the primitive cell. A point with * is interpolated, which is least sure for the lowest branches, and can make a real mode imaginary. At ζ = 0 the longitudinal modes have their shift for that direction.", "The vibrations are calculated without spin–orbit coupling, which can shift them with such heavy atoms.", "The remaining notes are on the crystal's structure and ground state.", "The gap in r²SCAN is typically 20 to 30% too narrow, by our tests."], "structure": {"cell": {"a": 4.274, "c": 10.173}, "sites": [["Ac", "1a", 0, 0, 0], ["Ac", "2h", 0.5, 0.5, 0.2568], ["O", "4i", 0, 0.5, 0.1515], ["I", "1b", 0, 0, 0.5]], "relaxed_in": "r²SCAN", "starting_structure": "a calculated one from the Alexandria database"}, "values": {"has_imaginary_modes": false, "highest_frequency_cm-1": 563, "optical_frequencies_at_gamma_cm-1": [40, 40, 58, 58, 65, 101, 101, 105, 160, 234, 254, 254, 272, 272, 331, 378, 398, 398, 399, 399, 490], "highest_longitudinal_frequency_at_gamma_cm-1": 503, "frequencies_at_zone_boundary_cm-1": {"Z": [15, 15, 34, 35, 35, 60, 60, 63, 101, 101, 108, 161, 234, 254, 254, 272, 272, 331, 398, 398, 399, 399, 488, 490], "X": [32, 58, 66, 68, 70, 73, 77, 88, 90, 135, 142, 143, 223, 293, 304, 311, 322, 330, 356, 362, 375, 449, 492, 504], "R": [32, 59, 70, 71, 71, 72, 73, 88, 94, 125, 142, 148, 224, 293, 302, 314, 322, 327, 356, 362, 374, 448, 488, 507], "M": [57, 70, 70, 92, 92, 97, 102, 113, 127, 127, 154, 154, 185, 228, 244, 244, 303, 310, 310, 314, 372, 468, 546, 563], "A": [57, 70, 70, 93, 93, 97, 105, 110, 126, 126, 155, 155, 185, 228, 244, 244, 303, 311, 311, 314, 374, 466, 550, 559]}, "dispersion_cm-1": {"(ζ, 0, 0)": {"ζ = 0": [0, 0, 0, 40, 48, 59, 59, 65, 101, 101, 105, 160, 234, 254, 272, 272, 331, 349, 378, 398, 398, 399, 490, 503], "ζ = 1/8*": [14, 24, 37, 41, 56, 61, 62, 72, 99, 100, 115, 155, 233, 259, 276, 277, 329, 349, 361, 395, 397, 423, 483, 505], "ζ = 1/4*": [33, 35, 52, 60, 62, 66, 68, 88, 97, 108, 129, 145, 230, 271, 282, 290, 330, 342, 348, 387, 390, 458, 469, 506], "ζ = 3/8*": [33, 51, 63, 66, 68, 70, 73, 92, 94, 126, 140, 141, 225, 286, 292, 309, 325, 331, 351, 373, 380, 455, 483, 505], "ζ = 1/2": [32, 58, 66, 68, 70, 73, 77, 88, 90, 135, 142, 143, 223, 293, 304, 311, 322, 330, 356, 362, 375, 449, 492, 504]}, "(ζ, ζ, 0)": {"ζ = 0": [0, 0, 0, 40, 48, 59, 59, 65, 101, 101, 105, 160, 234, 254, 272, 272, 331, 349, 378, 398, 398, 399, 490, 503], "ζ = 1/8*": [21, 32, 46, 47, 61, 64, 70, 75, 95, 110, 115, 151, 232, 250, 268, 285, 328, 356, 357, 386, 389, 444, 478, 511], "ζ = 1/4": [50, 57, 59, 62, 63, 80, 90, 94, 107, 129, 129, 140, 231, 245, 251, 277, 317, 353, 354, 355, 364, 463, 504, 531], "ζ = 3/8*": [58, 67, 67, 83, 84, 89, 98, 111, 117, 133, 146, 148, 210, 238, 241, 255, 304, 318, 329, 335, 366, 465, 538, 552], "ζ = 1/2": [57, 70, 70, 92, 92, 97, 102, 113, 127, 127, 154, 154, 185, 228, 244, 244, 303, 310, 310, 314, 372, 468, 546, 563]}, "(0, 0, ζ)": {"ζ = 0": [0, 0, 0, 40, 40, 59, 59, 76, 101, 101, 105, 160, 234, 254, 254, 272, 272, 331, 398, 398, 399, 399, 488, 490], "ζ = 1/8*": [5, 5, 11, 40, 40, 59, 59, 74, 101, 101, 106, 160, 234, 254, 254, 272, 272, 331, 398, 398, 399, 399, 488, 490], "ζ = 1/4*": [10, 10, 22, 38, 38, 59, 59, 70, 101, 101, 107, 161, 234, 254, 254, 272, 272, 331, 398, 398, 399, 399, 488, 490], "ζ = 3/8*": [14, 14, 30, 36, 36, 60, 60, 66, 101, 101, 107, 161, 234, 254, 254, 272, 272, 331, 398, 398, 399, 399, 488, 490], "ζ = 1/2": [15, 15, 34, 35, 35, 60, 60, 63, 101, 101, 108, 161, 234, 254, 254, 272, 272, 331, 398, 398, 399, 399, 488, 490]}}, "density_of_states": {"bin_width_cm-1": 40, "percent_of_modes": [3, 21, 15, 11, 0, 4, 8, 6, 12, 6, 0, 5, 4, 3, 0]}, "mean_frequency_cm-1": 221, "mean_frequency_by_element_cm-1": {"Ac": 107, "O": 346, "I": 57}, "debye_temperature_of_the_mean_frequency_K": 423, "widest_gap_cm-1": 24, "branch_groups": [{"branches": 12, "range_cm-1": [0, 161], "kinetic_energy_percent": {"Ac": 72, "I": 25}}, {"branches": 12, "range_cm-1": [185, 563], "kinetic_energy_percent": {"O": 97}}], "zero_point_energy_meV_per_atom": 41.0, "vibrational_free_energy_meV_per_atom": {"50 K": 40, "100 K": 36, "200 K": 17, "298 K": -12, "600 K": -140, "1000 K": -369}, "vibrational_entropy_J_per_K_mol_atoms": {"50 K": 5.0, "100 K": 12.3, "200 K": 23.7, "298 K": 32.1, "600 K": 48.3, "1000 K": 60.8}, "isochoric_heat_capacity_J_per_K_mol_atoms": {"50 K": 7.8, "100 K": 13.3, "200 K": 19.5, "298 K": 22.0, "600 K": 24.1, "1000 K": 24.6}, "isochoric_specific_heat_at_298_K_J_per_g_K": 0.202, "mean_on_site_force_constant_N_per_m": {"Ac": 202, "O": 123, "I": 26}, "rms_displacement_along_one_axis_at_298_K_Å": {"Ac": 0.079, "O": 0.095, "I": 0.145}, "rms_displacement_along_one_axis_at_0_K_Å": {"Ac": 0.029, "O": 0.059, "I": 0.05}, "rms_displacement_by_axis_at_298_K_Å": {"Ac": {"c": 0.086, "perpendicular to c": 0.075}, "O": {"c": 0.11, "perpendicular to c": 0.086}, "I": {"c": 0.136, "perpendicular to c": 0.149}}}, "ground_state": {"method": "r²SCAN", "program": "dft", "energy_above_hull_meV_per_atom": 0, "magnetic_order": "none"}, "notes_on_the_results": {"notes": ["The zone's boundary is listed only where a wave doubles the cell. The softest mode there has 92% of its kinetic energy on Ac, and moves the atoms mostly perpendicular to c."]}, "run_times": {"this_property": ["r²SCAN single point, 9 runs (8 atoms, 128 k-points): 19 to 87 s each on 4 vCPUs, summing to 10 min.", "r²SCAN single point, 25 runs: from 19 s (16 atoms, 64 k-points) to 1.9 min (32 atoms, 32 k-points) on 16 vCPUs, summing to 21 min.", "r²SCAN DFPT permittivity and Born charges with their ground state (8 atoms, 64 k-points, 64-point k-mesh for the field's response in a reduced basis, 448-point k-mesh for the sum of the electric susceptibility): 5.7 min on 4 vCPUs (Intel Xeon).", "phonopy, phonon spectrum and thermal properties from given force constants (8 atoms): 2 s on 4 vCPUs (AMD EPYC).", "phonopy, phonon density of states from given force constants (8 atoms): 2 s on 4 vCPUs (AMD EPYC).", "phonopy, phonon dispersion from given force constants (8 atoms): 2 s on 4 vCPUs (AMD EPYC).", "Together these used 6.8 vCPU-hours."]}}